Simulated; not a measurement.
{"formula": "Cu10ZnFe4Sn5S20", "space_group": "I-42m", "property": "Bader charges", "method": {"name": "r²SCAN, with Bader's analysis of the density", "program": "our DFT code", "known_error": "In our tests on over 100 crystals, our DFT code's and VASP's mean charges of an element differed by 0.01 e in the median, and by about 0.3 e at most, in perchlorates, where our DFT code's match a calculation with all the electrons."}, "notes": ["A Bader charge is not an oxidation state: in a salt it's usually smaller, and in an alloy it also counts how the atoms share the space.", "Our own script averages the atoms' charges, and gives any maximum of the density on a bond between two like atoms of a non-metal or metalloid to those atoms.", "The values leave out spin–orbit coupling.", "The remaining notes are on the crystal's structure and ground state.", "r²SCAN can choose the wrong magnetic order, or give one to a crystal that really has none."], "caution": "The crystal's structure or ground state is in some doubt; see the notes after the results.", "values": {"mean_charges_e": {"Cu": 0.55, "Zn": 0.95, "Fe": 1.05, "Sn": 1.49, "S": -0.9}, "mean_basin_volumes_Å3": {"Cu": 13.8, "Zn": 13.3, "Fe": 13.1, "Sn": 18.8, "S": 24.6}}, "structure": {"cell": {"a": 5.439, "c": 53.36}, "sites": [["Cu", "4d", 0, 0.5, 0.25], ["Cu", "8h", 0, 0.5, 0.0505], ["Cu", "8h", 0, 0.5, 0.1502], ["Zn", "2a", 0, 0, 0], ["Fe", "4e", 0, 0, 0.2001], ["Fe", "4e", 0, 0, 0.3997], ["Sn", "2b", 0, 0, 0.5], ["Sn", "4e", 0, 0, 0.1004], ["Sn", "4e", 0, 0, 0.2999], ["S", "8i", 0.2389, 0.2389, 0.1737], ["S", "8i", 0.239, 0.239, 0.7735], ["S", "8i", 0.2387, 0.2387, 0.3733], ["S", "8i", 0.2396, 0.2396, 0.5739], ["S", "8i", 0.2424, 0.2424, 0.9732]], "relaxed_in": "r²SCAN", "starting_structure": "a calculated one from the Materials Project"}, "ground_state": {"method": "r²SCAN", "program": "our DFT code", "energy_above_hull_meV_per_atom": 17, "magnetic_order": "antiferromagnetic"}, "notes_on_the_results": {"notes": ["The remaining notes are on the crystal's structure and ground state.", "Without a U, the gap in r²SCAN of a compound with moments on an open d shell can be several times too narrow."]}, "run_times": {"this_property": ["Our DFT code, r²SCAN single point with Bader charges (80 atoms, 50 k-points, spin-polarised): 50 min on 16 vCPUs (AMD EPYC)."]}}